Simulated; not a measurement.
{"material": "AlN with Ge on 6.25% of the cation sites and compensating vacancies on 2.08% of the cation sites, stress-free", "series": ["AlN with 3 X on cation sites and 1 cation vacancy, in a cell of 48 formula units, stress-free: the element X changes", "Wurtzites with 3 Ge on cation sites and 1 cation vacancy, in a cell of 48 formula units, stress-free: the host changes", "AlN with 3n Ge on cation sites and n cation vacancies, in a cell of 48 formula units, stress-free: the number n changes"], "method": "Plane-wave PAW DFT in our DFT code, with static nuclei, in a neutral periodic cell of 48 formula units, Al44Ge3N48. Structures were searched with the learned potential PET-MAD, which also proposed the steps, and relaxed on r²SCAN+rVV10's forces at the k-point (¼, ¼, ¼). Values in r²SCAN, PBEsol and LDA are each relaxed again in that functional, on its own lattice, and HSE06's are single points on the r²SCAN+rVV10 structures. Energies, gaps and charges are taken on four k-points that include Γ, after a search for lower electronic states, which also tries spin in the main method, and in the others if the gap is narrow. A gap is between the last filled and the first empty level there, a defect's included. The smooth cutoff is centred at 570 eV, or 510 eV in HSE06. The cell's size and c/a are free, and it keeps its hexagonal shape. The cations are in one fixed quasi-random arrangement. Coordinations are Hoppe's effective ones, with their weighted bond lengths. The dopants' and vacancies' sites aren't searched again in the reversed state, so it can differ in energy. Uniform reversal is a climbing elastic band on which the columns of atoms along c are held in step. The atoms are otherwise free. A barrier is its top over the starting state. That top wasn't tested for a second unstable direction, so a lower way may lie beside it. The polarisation is half the charge that a reversal moves along c, by Berry phases. Those phases, and the images' and the reversed state's energies, are at (¼, ¼, ¼). The steepest slope is the field along c at which the band's own path would run downhill throughout. Nothing is relaxed in a field, so it only estimates the intrinsic coercive field. Real films switch by nuclei and moving walls, at lower fields. The free path holds no atoms, and its barrier depends on the cell's size. It was searched with PET-MAD, on which its way between the saddles rests. The other methods have only the saddle that is highest in the main one.", "known_errors": ["The checks against measurements give mean differences, for r²SCAN+rVV10 unless another method is named. Our marks were set beforehand. A value's is in brackets, and changes between compositions or stresses have to be within 50% of their size, with 80% going the right way.", "The polarisation, against the remanent one of AlScN, AlBN, AlYN, AlGdN, GaScN and ZnMgO films: 7% off on 15 values (mark 10%); the changes are 37% off; 6 of 6 go the right way. This met our marks.", "The steepest slope of a uniform reversal's energy against its polarisation, in stress-free cells, against alloy films' coercive fields: 4.0 times as large on 9 values (mark 50%). This missed our marks. In clamped AlScN it's 6 times. Films switch by nuclei and moving walls.", "That slope's relative changes, against those of coercive fields: the changes are 39% off; 12 of 14 go the right way. This met our marks.", "Barriers have no measured values. Other dopants weren't checked, nor the effects of vacancies.", "VASP's r²SCAN+rVV10 differs by 1% on 6 barriers (of 228 meV per formula unit on average).", "In undoped crystals, on 24 barriers (of 409 meV per formula unit on average), the differences from the RPA are 3% for r²SCAN+rVV10, 4% for r²SCAN, 8% for PBEsol, 4% for LDA and 2% for HSE06.", "The free path is searched twice, the second time harder, and the lower sound one is kept. ", "Our DFT code warns that the Berry phases' mesh is coarse, but 2×2×4 k-points changed 7 polarisations by 0.2% at most.", "Another quasi-random arrangement of the dopants changed 12 uniform barriers by 4% on average, and 19 meV per formula unit at most."], "starting_state": {"r²SCAN+rVV10": {"a_A": 3.109, "c_A": 4.98, "c_over_a": 1.602, "mean_u": 0.3828, "least_and_most_buckling_of_a_column_A": [0.3, 0.64], "volume_per_cation_site_A3": 20.84, "by_element": {"Al": {"coordination": 4.0, "bond_A": 1.887, "bader_charge_e": 2.5}, "Ge": {"coordination": 3.9, "bond_A": 1.867, "bader_charge_e": 2.08}, "N": {"coordination": 3.9, "bond_A": 1.886, "bader_charge_e": -2.42}}}, "gap_eV": {"r²SCAN+rVV10": 3.14, "HSE06": 3.96}}, "uniform_reversal": {"by the layered hexagonal structure": {"motion": "Each buckled layer flattens, and buckles the other way.", "barrier_meV_per_formula_unit": {"r²SCAN+rVV10": 226.3, "r²SCAN": 235.7, "PBEsol": 193.8, "LDA": 193.0, "HSE06": 224.5}, "polarisation_uC_per_cm2": {"r²SCAN+rVV10": 134.7, "r²SCAN": 134.5, "PBEsol": 133.5, "LDA": 135.7}, "steepest_slope_as_a_field_there_and_back_MV_per_cm": {"r²SCAN+rVV10": [31.1, 30.8], "r²SCAN": [31.9, 31.7], "PBEsol": [26.9, 26.8], "LDA": [27.4, 27.1]}, "reversed_state's_energy_meV_per_formula_unit": {"r²SCAN+rVV10": 1.7, "r²SCAN": 1.8, "PBEsol": 1.8, "LDA": 1.8}, "r²SCAN+rVV10": {"anions'_mean_travel_against_the_cations_A": 1.178, "effective_charge_of_an_anion_over_that_travel_e": -2.97, "images": {"charge_switched_uC_per_cm2": [0.0, 8.1, 21.2, 41.3, 70.2, 107.8, 137.8, 162.0, 199.6, 228.3, 248.4, 261.5, 269.4], "energy_meV_per_formula_unit": [0.0, 18.0, 69.9, 142.2, 204.5, 225.6, 223.9, 226.6, 204.6, 142.1, 70.3, 18.9, 1.7], "largest_force_left_eV_per_A": 0.07}}, "top": {"r²SCAN+rVV10": {"a_A": 3.272, "c_A": 4.232, "c_over_a": 1.293, "mean_u": 0.523, "least_and_most_buckling_of_a_column_A": [-0.12, -0.09], "volume_per_cation_site_A3": 19.62, "by_element": {"Al": {"coordination": 4.4, "bond_A": 1.929, "bader_charge_e": 2.52}, "Ge": {"coordination": 4.4, "bond_A": 1.907, "bader_charge_e": 2.16}, "N": {"coordination": 4.3, "bond_A": 1.928, "bader_charge_e": -2.45}}}, "gap_eV": {"r²SCAN+rVV10": 3.37, "HSE06": 4.17}}}}, "lowest_free_path_found": {"search": "PET-MAD relaxed 10 paths, towards 1 reversed state. The one that was kept, by its r²SCAN+rVV10 top, began as the route by the layered hexagonal structure, taken by single columns. It has 22 high summits in PET-MAD, of which r²SCAN+rVV10 refined 1.", "barrier_meV_per_formula_unit": {"r²SCAN+rVV10": 81.1, "r²SCAN": 77.8, "PBEsol": 78.6, "LDA": 81.8, "HSE06": 77.8}, "r²SCAN+rVV10": {"barrier_eV_per_cell": 3.89, "barrier_over_the_lowest_uniform_one": 0.36, "columns_at_the_top": {"under a fifth of the way": 15, "on their way": 2, "over four fifths of the way": 7}}, "top": {"r²SCAN+rVV10": {"a_A": 3.119, "c_A": 5.035, "c_over_a": 1.614, "mean_u": 0.4604, "least_and_most_buckling_of_a_column_A": [-0.66, 0.67], "volume_per_cation_site_A3": 21.21, "by_element": {"Al": {"coordination": 3.9, "bond_A": 1.883, "bader_charge_e": 2.5}, "Ge": {"coordination": 3.9, "bond_A": 1.865, "bader_charge_e": 2.09}, "N": {"coordination": 3.9, "bond_A": 1.882, "bader_charge_e": -2.42}}}, "gap_eV": {"r²SCAN+rVV10": 3.09, "HSE06": 3.9}}}, "changes": {"from": "AlN, stress-free", "the barrier to uniform reversal by the layered hexagonal structure, in meV per formula unit": {"r²SCAN+rVV10": 0.1, "r²SCAN": 0.9, "PBEsol": -0.7, "LDA": -1.1, "HSE06": 0.9, "methods_agree_on_the_sign": "too close to tell"}, "the barrier on the lowest free path found, in meV per formula unit": {"r²SCAN+rVV10": -13.9, "r²SCAN": -13.6, "PBEsol": -13.9, "LDA": -14.2, "HSE06": -14.2, "methods_agree_on_the_sign": "yes"}, "the polarisation that reverses by the layered hexagonal structure, in μC/cm²": {"r²SCAN+rVV10": -0.3, "r²SCAN": -0.2, "PBEsol": -0.3, "LDA": -0.3, "methods_agree_on_the_sign": "too close to tell"}}, "r²SCAN+rVV10_structure_at_the_top_by_the_layered_hexagonal_structure": {"cell_A": [[9.816, 0.0, 0.0], [0.0, 11.335, 0.0], [0.0, 0.0, 8.463]], "fractional_positions": {"Al": "0.9984 0.9991 0.9629; 0.1647 0.2508 0.9643; 0.9994 0.1655 0.2130; 0.1656 0.4165 0.2130; 0.9992 0.0002 0.4659; 0.1636 0.2501 0.4646; 0.9994 0.1659 0.7159; 0.1667 0.4166 0.7159; 0.0000 0.5020 0.9634; 0.1710 0.7472 0.9650; 0.0006 0.6681 0.2141; 0.1646 0.9163 0.2071; 0.0008 0.5018 0.4659; 0.1674 0.7491 0.4639; 0.0013 0.6682 0.7146; 0.1671 0.9158 0.7224; 0.3372 0.9977 0.9645; 0.5012 0.2495 0.9696; 0.3311 0.1672 0.2073; 0.4990 0.4160 0.2126; 0.5009 0.2474 0.4599; 0.3313 0.1666 0.7222; 0.3324 0.5047 0.9724; 0.4994 0.7492 0.9630; 0.3380 0.6696 0.2358; 0.5018 0.9125 0.2287; 0.3300 0.4986 0.4575; 0.3406 0.6709 0.6916; 0.5003 0.9108 0.6993; 0.6631 0.9976 0.9643; 0.8332 0.2502 0.9649; 0.6683 0.1652 0.2126; 0.8355 0.4170 0.2135; 0.6674 0.0027 0.4646; 0.8344 0.2499 0.4641; 0.6683 0.1657 0.7161; 0.8347 0.4161 0.7152; 0.6679 0.5037 0.9672; 0.8303 0.7480 0.9605; 0.8325 0.9170 0.2132; 0.6702 0.4963 0.4631; 0.8372 0.7503 0.4691; 0.6585 0.6716 0.6906; 0.8317 0.9164 0.7155", "Ge": "0.3325 0.0023 0.4638; 0.4989 0.4171 0.7157; 0.6609 0.6710 0.2378", "N": "0.9996 0.9995 0.2256; 0.1657 0.2496 0.2245; 0.9995 0.1660 0.4760; 0.1654 0.4141 0.4771; 0.9996 0.9997 0.7259; 0.1657 0.2499 0.7271; 0.9993 0.1661 0.9756; 0.1660 0.4171 0.9745; 0.0003 0.5010 0.2262; 0.1648 0.7531 0.2261; 0.0015 0.6680 0.4767; 0.1685 0.9194 0.4794; 0.0003 0.5007 0.7254; 0.1693 0.7499 0.7253; 0.9997 0.6679 0.9749; 0.1671 0.9172 0.9724; 0.3297 0.0017 0.2256; 0.4995 0.2488 0.2238; 0.3312 0.1680 0.4788; 0.4995 0.4138 0.4768; 0.3344 0.0004 0.7255; 0.4997 0.2519 0.7279; 0.3330 0.1670 0.9732; 0.5011 0.4166 0.9747; 0.3339 0.4960 0.2240; 0.5020 0.7499 0.2135; 0.3206 0.6581 0.4683; 0.4970 0.9316 0.4700; 0.3365 0.4994 0.7283; 0.5005 0.7501 0.7413; 0.3321 0.6659 0.9837; 0.4994 0.9185 0.9823; 0.6690 0.0009 0.2272; 0.8335 0.2505 0.2242; 0.6678 0.1695 0.4769; 0.8359 0.4144 0.4770; 0.6652 0.9997 0.7243; 0.8335 0.2499 0.7273; 0.6667 0.1662 0.9746; 0.8333 0.4174 0.9746; 0.6658 0.4983 0.2269; 0.8328 0.7508 0.2279; 0.6828 0.6573 0.4680; 0.8338 0.9174 0.4772; 0.6635 0.4998 0.7250; 0.8306 0.7490 0.7235; 0.6692 0.6650 0.9845; 0.8323 0.9158 0.9744"}}, "run_times": ["one route's r²SCAN+rVV10 relaxations and elastic bands in our DFT code, with starts and steps from PET-MAD (95 atoms): 406 s on 8 vCPUs (AMD EPYC).", "a search for paths with PET-MAD, and its r²SCAN+rVV10 saddles in our DFT code, 2 runs (95 atoms): 2,155 to 4,707 s each on 16 vCPUs (AMD EPYC).", "r²SCAN+rVV10 single points in our DFT code, with a search for lower electronic states and Bader charges (95 atoms): 222 s on 16 vCPUs (AMD EPYC).", "the phases, bands and saddle relaxed again in r²SCAN, in our DFT code, with steps from PET-MAD (95 atoms): 260 s on 8 vCPUs (AMD EPYC).", "r²SCAN single points in our DFT code, with a search for lower electronic states (95 atoms): 141 s on 16 vCPUs (Intel Xeon).", "the phases, bands and saddle relaxed again in PBEsol, in our DFT code, with steps from PET-MAD (95 atoms): 219 s on 8 vCPUs (AMD EPYC).", "PBEsol single points in our DFT code, with a search for lower electronic states (95 atoms): 106 s on 16 vCPUs (Intel Xeon).", "the phases, bands and saddle relaxed again in LDA, in our DFT code, with steps from PET-MAD (95 atoms): 188 s on 8 vCPUs (AMD EPYC).", "LDA single points in our DFT code, with a search for lower electronic states (95 atoms): 90 s on 16 vCPUs (Intel Xeon).", "HSE06 single points in our DFT code, with a search for lower electronic states (95 atoms): 1,331 s on 16 vCPUs (Intel Xeon).", "r²SCAN+rVV10 single points in our DFT code, with a search for lower electronic states and Berry phases (95 atoms): 70 s on 16 vCPUs (AMD EPYC).", "r²SCAN single points in our DFT code, with a search for lower electronic states and Berry phases (95 atoms): 192 s on 16 vCPUs (Intel Xeon).", "PBEsol single points in our DFT code, with a search for lower electronic states and Berry phases (95 atoms): 139 s on 16 vCPUs (Intel Xeon).", "LDA single points in our DFT code, with a search for lower electronic states and Berry phases (95 atoms): 40 s on 16 vCPUs (AMD EPYC)."]}